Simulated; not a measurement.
{"formula": "Mo2Cr4Ge3C3", "space_group": "C2/c", "property": "Bader charges", "method": {"name": "r²SCAN, with Bader's analysis of the density", "program": "our DFT code", "known_error": "In our tests on over 100 crystals, our DFT code's and VASP's mean charges of an element differed by 0.01 e in the median, and by about 0.3 e at most, in perchlorates, where our DFT code's match a calculation with all the electrons."}, "notes": ["A Bader charge is not an oxidation state: in a salt it's usually smaller, and in an alloy it also counts how the atoms share the space.", "Our own script averages the atoms' charges, and gives any maximum of the density on a bond between two like atoms of a non-metal or metalloid to those atoms.", "Electrons between the atoms, as in an electride, count as an atom's unless the density has a maximum there.", "The remaining notes are on the crystal's structure and ground state.", "r²SCAN puts the magnetic metals Cr, Fe and Co too low in energy beside many of their compounds, so one that has been made can seem unstable, most of all where that element is among its competing phases.", "r²SCAN can give a metal moments that are too large, or that the real one lacks, and can choose the wrong order."], "caution": "The crystal's structure or ground state is in some doubt; see the notes after the results.", "values": {"mean_charges_e": {"Mo": 1.06, "Cr": 1.05, "Ge": -0.57, "C": -1.54}, "mean_basin_volumes_Å3": {"Mo": 12.8, "Cr": 9.6, "Ge": 18.0, "C": 10.2}}, "structure": {"cell": {"a": 9.067, "b": 5.266, "c": 12.822, "beta": 103.38}, "sites": [["Mo", "8f", 0.0597, 0.0856, 0.9163], ["Cr", "8f", 0.1134, 0.4194, 0.0927], ["Cr", "8f", 0.2188, 0.4141, 0.4069], ["Ge", "4e", 0, 0.5847, 0.25], ["Ge", "8f", 0.1649, 0.0829, 0.251], ["C", "4c", 0.25, 0.25, 0], ["C", "8f", 0.0862, 0.2575, 0.5001]], "relaxed_in": "r²SCAN", "starting_structure": "a calculated one from the Open Quantum Materials Database"}, "ground_state": {"method": "r²SCAN", "program": "our DFT code", "energy_above_hull_meV_per_atom": 41, "magnetic_order": "antiferromagnetic"}, "notes_on_the_results": {"notes": ["The remaining notes are on the crystal's structure and ground state.", "Against the structure on which the magnetic orders were first compared, the lowest one's relaxation strains the crystal by up to 2.4% and shifts atoms by up to 0.13 Å."]}, "run_times": {"this_property": ["Our DFT code, r²SCAN single point with Bader charges (24 atoms, 288 k-points, spin-polarised): 4.0 min on 16 vCPUs (Intel Xeon)."]}}